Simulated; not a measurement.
{"formula": "La4RuAg3", "space_group": "P4/mmm", "property": "electric field gradients and quadrupole couplings", "method": {"name": "r²SCAN", "program": "dft", "known_error": "In our tests on 74 crystals, none a known magnet or with a U, 83 quadrupole couplings lay typically 10% from the measured ones, but small ones can be far off, and in four salts with nearly degenerate d orbitals Fe's Mössbauer splittings were mostly 1.6 to 3 times too large."}, "notes": ["The gradients are those of the magnetic state, whose order, uneven filling of the orbitals or slight distortion can give a site a gradient or an asymmetry that the structure's symmetry forbids. An NQR line leaves out the hyperfine field of that order, which would split it."], "caution": "Some of these results are doubtful; see the notes after them.", "values": {"sites": null}, "structure": {"cell": {"a": 3.653, "c": 15.759}, "sites": [["La", "2g", 0, 0, 0.1077], ["La", "2g", 0, 0, 0.3703], ["Ru", "1c", 0.5, 0.5, 0], ["Ag", "1d", 0.5, 0.5, 0.5], ["Ag", "2h", 0.5, 0.5, 0.2437]], "relaxed_in": "r²SCAN", "starting_structure": "a calculated one from the Alexandria database"}, "ground_state": {"method": "r²SCAN", "program": "dft", "energy_above_hull_meV_per_atom": 68, "magnetic_order": "antiferromagnetic", "kind_of_order_is_decided_in_this_method": false}, "notes_on_the_results": {"notes": ["The gradients are for atoms at rest. Vzz is the tensor's principal value of largest size, in 10²¹ V/m², and η its asymmetry. C_Q is the size of eQVzz/h, for ¹³⁹La, which has spin 7/2 and Q = +206 mb (Stone, IAEA, INDC(NDS)-0833, 2021). A site's number counts its element's sites in the structure's order. None is given as a value, since a gradient at La didn't settle.", "The gradient at La1 didn't settle, since its Vzz of about −0.18 changes by 0.05 on a coarser mesh of k-points.", "At La2, Vzz = −6.91 along c and η = 0, so ¹³⁹La has C_Q = 34.4 MHz and its highest NQR line at 7.38 MHz.", "Vzz at other sites: Ru +1.29, Ag1 −2.06, Ag2 +0.62. Vzz at Ag2 is unsure, since it changes much with the k-points.", "At another element's site that isn't called unsure, a coarser mesh of k-points may change the gradient by up to a quarter, or by 0.04 × 10²¹ V/m² where it is small.", "The remaining notes are on the crystal's structure and ground state.", "The magnetic order is undecided, since the lowest states are too close to rank with confidence. DFT often gives a metal weak moments that the real one lacks, so this one's may not be real.", "The ground state leaves out spin–orbit coupling, which is strong on Ru, and can change or remove the moments, and with them the order and any gap."]}, "run_times": {"this_property": ["r²SCAN single point with electric field gradients, 2 runs (16 atoms, spin-polarised): 51 s (200 k-points) and 95 s (450 k-points) on 16 vCPUs (AMD EPYC)."]}}